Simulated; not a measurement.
{"formula": "LaMgNi4", "space_group": "F-43m", "property": "magnetocrystalline anisotropy and orbital moments", "method": {"name": "r²SCAN with spin–orbit coupling, by second variation with a local stand-in for r²SCAN's exchange–correlation kernel in the spins' response", "program": "dft", "known_error": "We haven't tested its orbital moments against measurements."}, "notes": ["Orbital moments are means over a site's atoms, within atomic spheres, in second variation, and positive where parallel to the atom's spin.", "The finest k-mesh has 432 points, with 60 empty bands and a smearing of 0.1 eV."], "caution": "The crystal's structure or ground state is in some doubt; see the notes after the results.", "structure": {"cell": {"a": 7.08}, "sites": [["La", "4a", 0, 0, 0], ["Mg", "4c", 0.25, 0.25, 0.25], ["Ni", "16e", 0.6231, 0.6231, 0.6231]], "relaxed_in": "r²SCAN", "starting_structure": "a calculated one from the Materials Project"}, "values": {"anisotropy_constant_MJ_per_m3": null, "spin_magnetisation_T": 0.1, "orbital_moments_μB": {"spins along a": {"Ni": 0.018}}}, "ground_state": {"method": "r²SCAN", "program": "dft", "energy_above_hull_meV_per_atom": 0, "magnetic_order": "ferromagnetic", "kind_of_order_is_decided_in_this_method": false}, "notes_on_the_results": {"notes": ["Spin–orbit coupling is added to the collinear state by second variation. In r²SCAN the spin moments within atomic spheres are La −0.05, Ni 0.25 μB.", "The crystal and its order are cubic, so to second order in the coupling no direction is favoured. The fourth-order constant that is left isn't calculated. In a metal it is usually some hundredths of a MJ/m³, but can be much more where an atom has a large orbital moment.", "The remaining notes are on the crystal's structure and ground state.", "The magnetic order is undecided, since the lowest states are too close to rank with confidence. DFT often gives a metal weak moments that the real one lacks, so this one's may not be real."]}, "run_times": {"this_property": ["r²SCAN single point with force-theorem magnetic anisotropy (6 atoms, 432 k-points, spin-polarised): 22 s on 4 vCPUs (AMD EPYC)."]}}